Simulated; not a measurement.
{"formula": "Ca3Pd7Bi4", "space_group": "C2/m", "property": "electric field gradients and quadrupole couplings", "method": {"name": "r²SCAN", "program": "our DFT code", "known_error": "In our tests on 74 crystals, 83 quadrupole couplings of various elements lay typically 10% from the measured ones, and within 25% four times in five, though small ones can be far off."}, "notes": ["The gradients are for atoms at rest. Vzz is the tensor's principal value of largest size. A coupling is the size of eQVzz/h, for the isotope's tabulated quadrupole moment Q (Stone, IAEA, INDC(NDS)-0833, 2021, and for Bi arXiv:2503.19488). A site's number counts its element's sites in the structure's order. The gradients are calculated with harder PAW data than usual, which can change the gradients at elements other than Bi by about a tenth.", "Spin–orbit coupling is left out, which can move the gradients at and beside Bi. In our tests it moved some heavy elements' by next to nothing, and Bi's in Bi₂Se₃ by over half."], "caution": "Some of these results are doubtful; see the notes after them.", "values": {"sites": {"Ca1": {"Vzz_1e21_V_per_m2": -1.33, "asymmetry": 0.9, "isotope": "43Ca", "quadrupole_coupling_size_MHz": 1.32, "highest_NQR_line_MHz": 0.258}, "Ca2": {"Vzz_1e21_V_per_m2": 1.64, "asymmetry": 0.23, "isotope": "43Ca", "quadrupole_coupling_size_MHz": 1.61, "highest_NQR_line_MHz": 0.344}, "Pd1": {"Vzz_1e21_V_per_m2": -5.77, "asymmetry": 0.94, "isotope": "105Pd", "quadrupole_coupling_size_MHz": 92.1, "highest_NQR_line_MHz": 24.6}, "Pd2": {"Vzz_1e21_V_per_m2": 8.27, "asymmetry": 0.37, "isotope": "105Pd", "quadrupole_coupling_size_MHz": 132, "highest_NQR_line_MHz": 38.6}, "Pd3": {"Vzz_1e21_V_per_m2": -2.54, "asymmetry": 0.56, "isotope": "105Pd", "quadrupole_coupling_size_MHz": 40.6, "highest_NQR_line_MHz": 11.5}, "Pd4": {"Vzz_1e21_V_per_m2": 4.17, "asymmetry": 0.98, "isotope": "105Pd", "quadrupole_coupling_size_MHz": 66.6, "highest_NQR_line_MHz": 17.7}, "Bi1": {"Vzz_1e21_V_per_m2": 18.0, "asymmetry": 0.9, "Vzz_axis": "at 55° to its shortest bond (to Pd)", "isotope": "209Bi", "quadrupole_coupling_size_MHz": 183, "highest_NQR_line_MHz": 28.4}, "Bi2": {"Vzz_1e21_V_per_m2": -31.3, "asymmetry": 0.56, "Vzz_axis": "at 21° to its shortest bond (to Pd)", "isotope": "209Bi", "quadrupole_coupling_size_MHz": 319, "highest_NQR_line_MHz": 51.8}}}, "structure": {"cell": {"a": 16.001, "b": 4.552, "c": 10.206, "beta": 124.82}, "sites": [["Ca", "2a", 0, 0, 0], ["Ca", "4i", 0.3312, 0, 0.3298], ["Pd", "2c", 0, 0, 0.5], ["Pd", "4i", 0.1124, 0, 0.8328], ["Pd", "4i", 0.3203, 0, 0.7154], ["Pd", "4i", 0.4919, 0, 0.6888], ["Bi", "4i", 0.1294, 0, 0.3961], ["Bi", "4i", 0.3277, 0, 0.9842]], "relaxed_in": "r²SCAN", "starting_structure": "a guess, made by putting other elements into another crystal's structure, and relaxing or resizing it with learned potentials"}, "ground_state": {"method": "r²SCAN", "program": "our DFT code", "energy_above_hull_meV_per_atom": 6, "magnetic_order": "none"}, "notes_on_the_results": {"notes": ["By Löwdin's projections, Bi1's p orbital along the axis of Vzz holds 1.13 electrons, and the two across it 1.21 each on average; Bi2's p orbital along the axis of Vzz holds 1.23 electrons, and the two across it 1.11 each on average. These counts move charge from anions to cations, so they compare only between sites with like neighbours, and to about 0.03 electron. In our tests an imbalance of under 0.2 electron followed the gradient poorly.", "The gradient at Pd1, Pd2, Pd3 and Pd4 is what is left of large parts that cancel. In our repeats of gradients over 0.3 × 10²¹ V/m² that passed our other checks, our DFT code's and VASP's sizes differed by over a quarter at 3 of 36 sites of Pd and 12 of 55 of Pt.", "At Ca1, Ca2, Pd1, Pd2, Pd3 and Pd4, a coarser mesh of k-points may change the gradient by up to a quarter, or by 0.04 × 10²¹ V/m² where it is small.", "Where the asymmetry is near 1, Vzz's sign and axis say little."]}, "run_times": {"this_property": ["Our DFT code, r²SCAN single point with electric field gradients, 2 runs (14 atoms, 800 eV cutoff): 55 s (288 k-points) and 1.9 min (675 k-points) on 16 vCPUs (AMD EPYC).", "Our DFT code, r²SCAN single point (14 atoms, 288 k-points): 31 s on 16 vCPUs (AMD EPYC).", "Together these used 53 vCPU-minutes."]}}